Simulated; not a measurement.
{"formula": "LaScTe3", "space_group": "Pnma", "property": "refractive index and optical absorption", "method": {"name": "r²SCAN with spin–orbit coupling, by independent particles, with the shift that would give HSE06's gap without the coupling, and without excitons, local fields or phonons", "program": "dft"}, "notes": ["Optical spectrum by independent particles, in the DFT code with r²SCAN and spin–orbit coupling, on the structure that r²SCAN+rVV10 relaxed, without excitons, local fields or phonons. Each transition is smeared by 0.1 eV, which limits how well an onset is placed."], "caution": "Some of these results are doubtful; see the notes after them.", "structure": {"cell": {"a": 9.095, "b": 4.366, "c": 15.2}, "sites": [["La", "4c", 0.0909, 0.25, 0.1729], ["Sc", "4c", 0.3429, 0.25, 0.9503], ["Te", "4c", 0.1888, 0.25, 0.7866], ["Te", "4c", 0.3452, 0.25, 0.5126], ["Te", "4c", 0.4772, 0.25, 0.1184]], "relaxed_in": "r²SCAN+rVV10", "starting_structure": "a calculated one from the Alexandria database"}, "values": {"refractive_index_at_589_nm": null, "onset_of_direct_absorption_at_1_per_μm_eV": null}, "ground_state": {"method": "r²SCAN+rVV10", "program": "dft", "energy_above_hull_meV_per_atom": 28, "magnetic_order": "none"}, "notes_on_the_results": {"notes": ["Since the unshifted direct gap with the coupling is so narrow, none of the figures in these notes is given as a value.", "Every transition is moved up by 0.09 eV, which without the coupling would make the least direct gap 0.19 eV, as in HSE06. The coupling narrows r²SCAN's least direct gap by 0.03 eV, to 0.07 eV, which the shift makes 0.16 eV. It narrows r²SCAN's band gap by 0.04 eV, and the same change turns the 0.19 eV in HSE06 into 0.15 eV.", "Averaged over polarisations, absorption reaches 1 per μm (10⁴ cm⁻¹) at 0.16 eV, which is 0.01 eV above the band gap of 0.15 eV, and 10 per μm at 1.62 eV. At 589 nm (2.10 eV) it is 25 per μm.", "Up to 7 eV, the mean ε₂, smoothed by 0.1 eV, has peaks of 15 at 0.2 eV and 13 at 3.6 eV.", "With the ions held, the mean permittivity is 28.04 in the static limit, for a long-wave index of 5.29 and a birefringence of 1.413. At 589 nm the mean refractive index is 3.97 (4.05 along a, 3.79 along b and 4.07 along c), with a birefringence of 0.273. That photon's energy lies above the direct gap, so the index there is the real part of a complex one, and can change fast with the wavelength. The mean index doesn't rise from 656 nm to 486, where it is 4.04 and 3.81, so it has no Abbe number.", "Sunlight (AM1.5G) offers 69.0 mA/cm² above the band gap of 0.15 eV, of which a film 500 nm thick on a mirror, with no reflection at its front, absorbs 59.0. With only the radiative loss of a perfect absorber with that gap, the film's efficiency would be 0.4%.", "Without the coupling, by the same functional and shift, absorption would reach 1 per μm at 0.19 eV, which is at its band gap of 0.19 eV; at 589 nm the absorption would be 26 per μm and the index 4.07; the film's efficiency would be 0.8%.", "The shift exceeds the unshifted direct gap with the coupling, so the strength of the absorption near the edge is uncertain. With the coupling the unshifted direct gap is under 0.15 eV. In this sum one k-point at so narrow a gap stands for its whole cell of the mesh, or is missed, so the absorption near the edge and the permittivity can be out several times over. r²SCAN misplaces the f levels of La, so the transitions from or to them are unreliable.", "The remaining notes are on the crystal's structure and ground state.", "Another structure of this formula, one built by analogy with a form of LaScO₃, in space group Pnma too but with its atoms arranged differently, lies 26 meV per atom below the crystal.", "In r²SCAN+rVV10, a gap as narrow as this crystal's is often half the real one, or less.", "Spin–orbit coupling takes the ground state's density of states at the Fermi level from 0.00 to 0.03 per eV per atom."], "on_the_method": {"known_error": "Our tests don't cover a spectrum that fails its checks."}}, "run_times": {"this_property": ["r²SCAN single point, 2 runs (20 atoms): 15 s (16 k-points) and 37 s (72 k-points) on 4 vCPUs (AMD EPYC).", "r²SCAN single point with band energies, 5 runs (20 atoms, 36 k-points): from 15 s (bands at 26 k-points) to 31 s (bands at 72 k-points) on 16 vCPUs (AMD EPYC), summing to 1.8 min.", "HSE06 single point with band energies, 3 runs (20 atoms, 30 k-points): from 52 s (bands at 5 k-points) to 54 s (bands at 4 k-points) on 32 vCPUs (AMD EPYC), summing to 2.6 min.", "r²SCAN+SOC single point with band energies (20 atoms, 30 k-points, with a search for the band edges over many further k-points): 2.1 min on 16 vCPUs (AMD EPYC).", "r²SCAN+SOC ground state and band symmetries (20 atoms, 48 k-points): 8.7 min on 16 vCPUs (AMD EPYC).", "r²SCAN+SOC single point with independent-particle optics (20 atoms, 64 k-points, 512-point k-mesh for the optics, 628 bands): 18 min on 16 vCPUs (AMD EPYC).", "r²SCAN single point with independent-particle optics (20 atoms, 64 k-points, 512-point k-mesh for the optics, 314 bands): 1.8 min on 16 vCPUs (AMD EPYC).", "r²SCAN single point with independent-particle optics (20 atoms, 60 k-points, 30-point k-mesh for the optics, 314 bands, k·p interpolation between the k-points): 5.2 min on 4 vCPUs (AMD EPYC).", "Together these used 10 vCPU-hours."]}}